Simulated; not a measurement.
{"formula": "Sc2TlP", "space_group": "R-3m", "property": "electric field gradients and quadrupole couplings", "method": {"name": "r²SCAN", "program": "dft", "known_error": "In our tests on 74 crystals, 83 quadrupole couplings of various elements lay typically 10% from the measured ones, and within 25% four times in five, though small ones can be far off."}, "notes": ["The gradients are for atoms at rest. Vzz is the tensor's principal value of largest size. A coupling is the size of eQVzz/h, for the isotope's tabulated quadrupole moment Q (Stone, IAEA, INDC(NDS)-0833, 2021).", "Spin–orbit coupling is left out, which can move the gradients at and beside Tl. In our tests it moved some heavy elements' by next to nothing, and Bi's in Bi₂Se₃ by over half.", "We haven't compared a gradient at Tl with measurement, so the known error doesn't cover it."], "caution": "Some of these results are doubtful; see the notes after them.", "structure": {"cell": {"a": 3.669, "c": 22.663}, "sites": [["Sc", "6c", 0, 0, 0.232], ["Tl", "3a", 0, 0, 0], ["P", "3b", 0, 0, 0.5]], "relaxed_in": "r²SCAN", "starting_structure": "a calculated one from the Alexandria database"}, "values": {"sites": {"Sc": {"Vzz_1e21_V_per_m2": 0.41, "asymmetry": 0.0, "Vzz_axis": "along c", "isotope": "45Sc", "quadrupole_coupling_size_MHz": 2.21, "highest_NQR_line_MHz": 0.473}, "Tl": {"Vzz_1e21_V_per_m2": -63.1, "asymmetry": 0.0}, "P": {"Vzz_1e21_V_per_m2": 0.48, "asymmetry": 0.0}}}, "ground_state": {"method": "r²SCAN", "program": "dft", "energy_above_hull_meV_per_atom": 0, "magnetic_order": "none"}, "notes_on_the_results": {"notes": ["At Tl and P, a coarser mesh of k-points may change the gradient by up to a quarter, or by 0.04 × 10²¹ V/m² where it is small."]}, "run_times": {"this_property": ["r²SCAN single point with electric field gradients, 2 runs (4 atoms): 12 s (5,324 k-points) and 15 s (10,800 k-points) on 16 vCPUs (Intel Xeon)."]}}